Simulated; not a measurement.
{"material": "amorphous SiO₂/largely crystalline HfO₂ with an oxide layer of 75% Dy and 25% Cs", "family": "dipole layers between amorphous silica and largely crystalline hafnia", "design": {"dopant": "Dy", "codopant": "Cs", "share": 25}, "added_cations_1e14_per_cm2": {"Cs": 1.81, "Dy": 5.44}, "method": "Learned potentials made this structure. NEP89 quenched the two films, and PET-MAD relaxed them, and then, with every mass set to 25 u, melted the middle of the stack at 5000 K, held it at 3200 K for 4.5 ps, cooled it to 1400 K in 9 ps and then to 100 K, and relaxed it. r²SCAN in our DFT code at 500 eV (PAW, Γ point, dipole correction) then relaxed it for up to 12 steps, towards 0.12 eV/Å. Atoms tagged 0 stayed where the potentials put them, and those tagged 2 moved as one body. The undoped stacks' and crystalline oxides' values were calculated beforehand in our DFT code, with the same PAW files. A threshold shift is the vacuum step of a blank, which is the same stack with a layer of HfO₂, less this stack's. The learned potential is poor for open 4f shells, so it melted Y in place of Dy, and only the DFT relaxation tells the two apart. There Dy is trivalent, with its 4f electrons held in the core, so their levels are left out of the gap.", "check_against_measurements": "This method missed its check: for six elements, differences between mean shifts were 0.32 V off, where 0.25 was allowed and predicting no change gives 0.44. That supports a large change's direction, and not its size. The other quantities are unchecked. No measured shift was compared for Cs. Measured with Dy alone, in other stacks: about −0.25 V from a 1 nm cap, of which an unknown share reached the interface (Van Elshocht et al., Journal of Vacuum Science and Technology B 27, 209, 2009).", "limits": "There is no silicon channel, gate metal or fixed charge, and the layer was put at the interface by hand. The potentials have no explicit long-range electrostatics. PET-MAD's energies favour large dipoles more than r²SCAN's do, so it probably exaggerates differences between layers. The slab's free faces can set its gap. The melt's height is fixed by an assumed volume for each oxide, which the added thickness mostly repeats.", "note": "This is one small glass. Its step scatters from glass to glass by 0.6 to 1.2 V, depending on the layer, so only the mean of many is a prediction. A state's shares are as our DFT code divides it among the atoms, and another division would give other shares.", "caution": "Some of these results are doubtful; see the notes after them.", "zero_of_the_shifts": "The blank only adds HfO₂ to HfO₂, which should shift nothing, yet its vacuum step lies 0.26 ± 0.05 V from that of the stack with no layer, for an unknown cause. So the zero of these shifts is unsure by about that much, and those from the blank were mostly more negative than the measured ones.", "threshold_shift_of_all_cells_V": {"mean": -0.76, "standard_error": 0.079, "cells": 125, "mean_from_the_stack_with_no_layer": -0.489}, "r2SCAN": {"vacuum_step_hafnia_less_silica_eV": -1.282, "slab_gap_eV": 3.9, "highest_filled_state_shares": {"O": 0.95, "Si": 0.03, "Hf": 0.0, "Dy": 0.02, "Cs": 0.0}, "lowest_empty_state_shares": {"O": 0.5, "Si": 0.02, "Hf": 0.08, "Dy": 0.38, "Cs": 0.02}, "threshold_shift_V": -0.146, "largest_force_left_eV_per_angstrom": 0.096, "dopants": {"Cs": {"effective_coordination_number": 7.29, "oxygen_bond_angstrom": 3.184, "share_of_its_oxygens_on_Si": 0.82, "share_of_its_oxygens_on_Hf": 0.18}, "Dy": {"effective_coordination_number": 5.34, "oxygen_bond_angstrom": 2.254, "share_of_its_oxygens_on_Si": 0.38, "share_of_its_oxygens_on_Hf": 0.69}}, "Si_O_Si_bridges": 43, "oxygens_on_one_Si": 10, "O_O_bonds": 0}, "structure_from_the_learned_potentials": {"cell_angstrom": [10.5, 10.5, 29.0], "elements": "O Si Si Si O O O Si O O O Si Si O Si O Si Si Si O Si O O Si O O O Si Si O O O O O Si O O Si O O Si O O O O Si O O Si O O O O Si O Si O O O Si Si O O Si O O O O O O O O O O O O O O O Hf O O O Hf O O O Hf O O Hf O Hf O O O O Hf O O O Hf O O Hf O O Hf Hf Hf O O O Hf O Hf O O O O O Hf Hf Hf Hf O O O Hf Hf O O Hf O O O Hf Hf Hf O Hf O O O Dy Dy O Dy Cs Cs O O Dy O O O O Dy O O Dy O", "tags": "001111000001101110010001101001100011101001111100110101001111100011011110122121111112121212212111211222211221211221212212121221111222122211212221111111111111111111", "positions_angstrom": [[3.377, 3.662, 5.727], [4.443, 4.417, 6.711], [7.41, 6.892, 8.673], [4.038, 0.793, 12.166], [7.592, 6.263, 15.4], [1.484, 6.092, 11.733], [4.053, 10.207, 8.176], [3.452, 9.07, 7.173], [10.32, 10.194, 5.541], [0.429, 7.787, 6.824], [9.6, 4.135, 7.038], [3.419, 8.576, 11.79], [4.827, 10.039, 9.59], [0.727, 4.237, 5.083], [3.054, 5.755, 12.117], [4.53, 0.74, 10.625], [0.777, 7.45, 11.183], [1.226, 7.245, 8.172], [0.24, 4.218, 8.157], [2.008, 4.408, 15.915], [5.361, 7.169, 6.655], [0.87, 9.965, 7.996], [9.397, 2.346, 5.05], [6.579, 6.539, 14.112], [0.837, 1.157, 9.898], [4.699, 8.564, 6.269], [8.507, 2.191, 11.227], [9.644, 3.925, 5.452], [10.428, 0.563, 8.671], [1.776, 8.652, 11.691], [9.05, 0.084, 9.322], [4.219, 6.012, 6.588], [7.773, 5.666, 7.683], [6.551, 6.678, 5.663], [1.657, 2.13, 10.928], [3.693, 5.187, 10.762], [10.078, 3.791, 9.547], [0.819, 9.331, 6.495], [5.179, 1.442, 13.106], [2.749, 7.837, 8.01], [1.814, 3.294, 5.93], [8.271, 8.27, 8.525], [2.516, 1.395, 12.138], [3.868, 9.777, 12.779], [7.41, 7.248, 12.895], [3.062, 5.403, 15.153], [6.019, 4.172, 6.318], [0.948, 5.666, 8.268], [7.895, 9.516, 9.519], [6.402, 10.047, 9.246], [9.992, 1.498, 7.417], [9.788, 7.438, 11.824], [1.41, 1.772, 5.52], [4.088, 3.844, 9.876], [2.364, 9.515, 6.045], [7.235, 5.285, 6.173], [3.811, 7.162, 12.433], [5.455, 3.372, 10.53], [0.629, 7.715, 9.608], [9.553, 3.406, 11.071], [8.174, 7.445, 11.501], [4.112, 3.984, 8.236], [5.928, 7.349, 8.183], [10.37, 1.303, 5.836], [7.584, 6.533, 10.263], [0.529, 2.974, 11.753], [1.483, 3.366, 7.528], [7.915, 8.997, 11.062], [4.218, 8.738, 10.381], [8.786, 4.587, 11.852], [2.739, 2.943, 10.09], [8.346, 4.826, 5.057], [10.12, 4.223, 18.146], [3.354, 5.306, 22.133], [10.353, 0.055, 22.13], [8.498, 3.982, 20.051], [6.853, 7.833, 21.942], [5.155, 3.997, 20.046], [3.507, 1.47, 18.346], [3.291, 8.097, 19.768], [3.577, 6.854, 18.099], [1.626, 1.441, 20.186], [1.6, 9.228, 19.95], [10.354, 3.832, 23.518], [10.121, 6.783, 18.233], [8.602, 2.538, 23.89], [5.105, 6.672, 20.245], [1.603, 1.168, 22.412], [10.245, 1.496, 18.362], [5.102, 7.79, 23.898], [3.354, 3.83, 23.515], [7.688, 10.163, 15.065], [5.105, 1.167, 22.412], [7.095, 9.413, 18.202], [1.64, 6.724, 20.156], [5.156, 1.428, 20.256], [3.352, 2.579, 21.929], [5.164, 0.165, 18.422], [3.275, 9.42, 18.076], [1.607, 4.978, 23.949], [3.353, 0.052, 22.126], [8.603, 6.424, 22.43], [1.603, 2.538, 23.883], [6.808, 4.274, 17.993], [8.563, 5.442, 18.642], [8.604, 10.235, 23.946], [10.354, 5.308, 22.137], [6.874, 8.078, 19.837], [10.352, 9.087, 23.525], [1.503, 0.233, 18.386], [8.524, 6.666, 20.277], [5.103, 2.537, 23.884], [10.346, 2.583, 21.931], [6.187, 0.954, 14.858], [5.104, 4.977, 23.948], [10.39, 8.089, 19.775], [10.344, 7.834, 21.943], [8.601, 7.792, 23.904], [7.314, 2.535, 14.412], [6.852, 2.581, 21.93], [8.564, 1.466, 20.327], [8.603, 1.171, 22.415], [6.809, 2.794, 19.804], [5.106, 6.419, 22.426], [6.855, 3.83, 23.518], [10.276, 9.508, 18.202], [5.121, 9.211, 19.845], [6.807, 6.804, 18.208], [8.662, 0.2, 18.77], [3.354, 9.086, 23.521], [6.855, 5.306, 22.134], [1.605, 10.233, 23.943], [10.337, 2.901, 19.786], [5.102, 10.233, 23.944], [1.601, 7.791, 23.896], [8.605, 4.979, 23.95], [5.07, 5.422, 18.586], [3.343, 2.832, 19.856], [6.854, 9.085, 23.524], [3.481, 4.11, 18.2], [1.604, 6.42, 22.426], [6.854, 0.053, 22.13], [3.351, 7.831, 21.941], [8.634, 9.215, 20.168], [3.057, 2.516, 16.442], [6.875, 3.359, 12.155], [1.58, 3.939, 19.902], [7.185, 8.471, 16.213], [9.943, 0.276, 13.217], [10.205, 5.28, 14.23], [1.789, 0.805, 16.492], [2.474, 6.907, 15.278], [6.419, 4.091, 15.683], [6.91, 1.407, 18.301], [5.289, 10.007, 16.365], [6.138, 5.063, 13.619], [5.586, 7.656, 14.83], [3.804, 8.251, 16.23], [5.153, 2.272, 15.974], [3.091, 4.943, 13.536], [1.516, 5.398, 18.243], [4.512, 5.219, 15.924]]}, "structure_after_r2SCAN": {"cell_angstrom": [10.5, 10.5, 29.0], "elements": "O Si Si Si O O O Si O O O Si Si O Si O Si Si Si O Si O O Si O O O Si Si O O O O O Si O O Si O O Si O O O O Si O O Si O O O O Si O Si O O O Si Si O O Si O O O O O O O O O O O O O O O Hf O O O Hf O O O Hf O O Hf O Hf O O O O Hf O O O Hf O O Hf O O Hf Hf Hf O O O Hf O Hf O O O O O Hf Hf Hf Hf O O O Hf Hf O O Hf O O O Hf Hf Hf O Hf O O O Dy Dy O Dy Cs Cs O O Dy O O O O Dy O O Dy O", "tags": "001111000001101110010001101001100011101001111100110101001111100011011110122121111112121212212111211222211221211221212212121221111222122211212221111111111111111111", "positions_angstrom": [[3.377, 3.662, 5.727], [4.443, 4.417, 6.711], [7.42, 6.911, 8.646], [4.01, 0.785, 12.105], [7.45, 6.206, 15.236], [1.481, 6.097, 11.599], [4.053, 10.207, 8.176], [3.452, 9.07, 7.173], [10.32, 10.194, 5.541], [0.429, 7.787, 6.824], [9.6, 4.135, 7.038], [3.429, 8.567, 11.729], [4.841, 10.043, 9.563], [0.727, 4.237, 5.083], [3.049, 5.753, 11.963], [4.45, 0.737, 10.561], [0.77, 7.478, 11.132], [1.226, 7.245, 8.172], [0.24, 4.218, 8.157], [1.877, 4.457, 15.617], [5.361, 7.169, 6.655], [0.87, 9.965, 7.996], [9.397, 2.346, 5.05], [6.477, 6.505, 13.924], [0.847, 1.159, 9.89], [4.699, 8.564, 6.269], [8.515, 2.156, 11.158], [9.644, 3.925, 5.452], [10.428, 0.563, 8.671], [1.791, 8.665, 11.623], [9.055, 0.093, 9.315], [4.219, 6.012, 6.588], [7.773, 5.666, 7.683], [6.551, 6.678, 5.663], [1.635, 2.142, 10.926], [3.728, 5.257, 10.609], [10.093, 3.77, 9.54], [0.819, 9.331, 6.495], [5.202, 1.429, 12.961], [2.749, 7.837, 8.01], [1.814, 3.294, 5.93], [8.256, 8.3, 8.478], [2.502, 1.404, 12.134], [3.85, 9.768, 12.745], [7.401, 7.258, 12.821], [2.982, 5.419, 14.89], [6.019, 4.172, 6.318], [0.948, 5.666, 8.268], [7.892, 9.54, 9.483], [6.41, 10.105, 9.223], [9.992, 1.498, 7.417], [9.795, 7.474, 11.802], [1.41, 1.772, 5.52], [4.07, 3.843, 9.848], [2.364, 9.515, 6.045], [7.235, 5.285, 6.173], [3.799, 7.144, 12.35], [5.405, 3.312, 10.502], [0.576, 7.747, 9.568], [9.549, 3.379, 11.045], [8.188, 7.474, 11.448], [4.112, 3.984, 8.236], [5.928, 7.349, 8.183], [10.37, 1.303, 5.836], [7.628, 6.541, 10.222], [0.505, 2.964, 11.764], [1.483, 3.366, 7.528], [7.894, 9.011, 11.017], [4.284, 8.726, 10.36], [8.764, 4.562, 11.796], [2.695, 3.005, 10.119], [8.346, 4.826, 5.057], [9.93, 4.303, 17.688], [3.175, 5.392, 21.671], [10.174, 0.141, 21.668], [8.335, 4.073, 19.618], [6.673, 7.92, 21.48], [4.97, 4.074, 19.605], [3.286, 1.555, 17.926], [3.12, 8.17, 19.32], [3.402, 6.967, 17.632], [1.427, 1.524, 19.741], [1.42, 9.311, 19.471], [10.174, 3.918, 23.056], [9.934, 6.873, 17.764], [8.423, 2.625, 23.428], [4.9, 6.752, 19.789], [1.424, 1.255, 21.95], [10.094, 1.581, 17.876], [4.923, 7.877, 23.436], [3.175, 3.917, 23.053], [7.701, 10.2, 14.988], [4.926, 1.254, 21.95], [6.861, 9.522, 17.847], [1.459, 6.809, 19.698], [4.995, 1.506, 19.785], [3.173, 2.666, 21.467], [4.975, 0.237, 18.044], [3.144, 9.529, 17.669], [1.428, 5.065, 23.487], [3.174, 0.139, 21.664], [8.424, 6.51, 21.968], [1.423, 2.624, 23.421], [6.637, 4.354, 17.643], [8.39, 5.531, 18.205], [8.424, 10.321, 23.484], [10.175, 5.394, 21.675], [6.693, 8.168, 19.419], [10.173, 9.174, 23.063], [1.325, 0.304, 17.946], [8.367, 6.76, 19.826], [4.924, 2.623, 23.422], [10.167, 2.67, 21.469], [6.19, 0.959, 14.701], [4.925, 5.064, 23.486], [10.207, 8.171, 19.306], [10.165, 7.921, 21.481], [8.421, 7.878, 23.442], [7.32, 2.543, 14.249], [6.673, 2.668, 21.468], [8.398, 1.546, 19.847], [8.424, 1.258, 21.953], [6.637, 2.893, 19.345], [4.926, 6.506, 21.964], [6.676, 3.917, 23.056], [10.102, 9.581, 17.724], [4.93, 9.297, 19.469], [6.633, 6.9, 17.803], [8.488, 0.287, 18.286], [3.174, 9.173, 23.059], [6.676, 5.393, 21.672], [1.425, 10.32, 23.481], [10.149, 2.975, 19.324], [4.923, 10.32, 23.482], [1.421, 7.878, 23.434], [8.426, 5.066, 23.488], [4.862, 5.502, 18.127], [3.144, 2.931, 19.416], [6.674, 9.172, 23.062], [3.275, 4.199, 17.807], [1.424, 6.507, 21.964], [6.675, 0.14, 21.668], [3.172, 7.918, 21.479], [8.477, 9.31, 19.702], [2.924, 2.538, 16.014], [6.875, 3.305, 12.05], [1.372, 4.023, 19.463], [7.041, 8.431, 15.956], [10.098, 0.429, 13.492], [10.09, 5.398, 14.119], [1.685, 0.777, 16.014], [2.38, 6.913, 14.906], [6.322, 4.072, 15.431], [6.749, 1.512, 17.815], [5.168, 10.041, 15.981], [6.05, 5.05, 13.388], [5.466, 7.634, 14.591], [3.606, 8.425, 15.78], [5.023, 2.289, 15.683], [3.089, 4.857, 13.319], [1.332, 5.47, 17.812], [4.411, 5.215, 15.692]]}, "notes_on_the_results": {"known_limit": "Where our DFT code holds a lanthanide's 4f shell in the core, it uses pslibrary's PAW files with an added f projector. That projector was set by agreement with VASP, so a repeat in VASP isn't wholly independent. "}, "run_times": ["melt and quench of 2 cells with the learned potential PET-MAD, 64 runs (162 atoms): 1,912 to 5,877 s each on 4 vCPUs (AMD EPYC, Intel Xeon).", "r²SCAN relaxation in our DFT code, 126 runs (162 atoms): 134 to 1,678 s each on 16 vCPUs (AMD EPYC, Intel Xeon).", "HSE06 single point in our DFT code, 4 runs (162 atoms): 499 to 772 s each on 16 vCPUs (AMD EPYC)."]}